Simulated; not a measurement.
{"formula": "MnNiZn2", "space_group": "Fm-3m", "property": "optical response and colour of a metal", "method": {"name": "r²SCAN", "program": "dft", "known_error": "In our tests on 21 metals, its reflectance near 633 nm missed the measured one by 4 percentage points in the median, but by 19 to 28 in copper, TiN and AuAl₂, and in an earlier test by 38 in VN."}, "notes": ["The spectrum is that of independent particles, without local fields or spin–orbit coupling. The free electrons' damping isn't calculated, but taken as 0.1 eV. The transitions between bands are smeared by 0.1 eV, and their lifetimes, which would smooth peaks and dips, are left out.", "A reflectance is a flat surface's at normal incidence, and the colour is that of its mirror reflection in daylight. They and ε are means over polarisations. The film is free-standing and has that mean ε, and the sunlight is AM1.5G. The sphere is far smaller than the wavelength, and a value for a range is a mean over photon energy. The dip is the lowest clear local minimum from 390 to 750 nm, and its place is only rough.", "These are the figures of the magnetic order that is given, and can change much with that order. The plasma energy and colour can be far off if the moments are false.", "The lowest plasmon is taken as the first energy at which ε₁ rises through zero with an ε₂ under 2, or under 5 if that zero is sharp. The strongest peak of energy loss can lie far higher. Over 8 eV ε₁ often grazes zero, so the plasmon can be many eV wide, and another zero could have counted. Its energy hasn't been tested against measurement.", "The remaining notes are on the crystal's structure and ground state.", "r²SCAN can give a metal moments that are too large, or that the real one lacks, and can choose the wrong order."], "structure": {"cell": {"a": 5.876}, "sites": [["Mn", "4a", 0, 0, 0], ["Ni", "4b", 0.5, 0.5, 0.5], ["Zn", "8c", 0.25, 0.25, 0.25]], "relaxed_in": "r²SCAN", "starting_structure": "a calculated one from the Open Quantum Materials Database"}, "values": {"unscreened_plasma_energy_of_free_electrons_eV": 6.56, "lowest_plasmon_eV": 13.94, "interband_onset_eV": null, "reflectance_percent": {"450 nm": 43, "550 nm": 43, "633 nm": 54, "650 nm": 56}, "permittivity_at_633_nm": {"ε1": -4.2, "ε2": 12}, "dip_in_reflectance": {"wavelength_nm": 480, "reflectance_percent": 41}, "interband_ε2": {"0.5 eV": 9.5, "0.75 eV": 7.2, "1 eV": 8.5, "1.25 eV": 9.1, "1.5 eV": 10, "2 eV": 11, "3 eV": 12, "5 eV": 5.3}, "plasmonic_quality_−ε1/ε2_at_633_nm": 0.34, "colour_CIELAB": {"L*": 73, "a*": 7, "b*": 2, "C*": 8}, "sunlight_absorbed_by_an_opaque_piece_percent": 40, "daylight_through_a_10_nm_film_percent": 38, "absorption_of_a_small_sphere_in_water_um2_per_um3": {"400 to 700 nm": 20, "700 to 1350 nm": 8.3}, "mean_interband_ε2_from_800_to_2500_nm": 8.5}, "ground_state": {"method": "r²SCAN", "program": "dft", "energy_above_hull_meV_per_atom": 24, "magnetic_order": "ferromagnetic"}, "notes_on_the_results": {"notes": ["The mean ε₁ first rises through zero at 2.26 eV, but with an ε₂ of 11 that is too damped to count as a plasmon. The lowest zero that is sharp, or has little loss, is the plasmon at 13.94 eV.", "Up to 8 eV, the mean ε₂ of the transitions between bands has local peaks of 16 at 1.8 eV, 13 at 3.4 eV, 9.3 at 5.6 eV and 6.2 at 7.5 eV. It is already over 1 at 0.3 eV, the lowest energy that is looked at, so no onset is given. A clear window, in which it stays under 1 just above the plasmon, is looked for only where the plasmon lies under 5 eV.", "Between 0.5 and 5 eV, a small sphere of it in water absorbs with its most prominent peak at 4.60 eV, where its cross-section for each volume is 75 μm² per μm³ and ε is −1.4 + 5.8i. The sphere's plasmon needs ε₁ near −3.5 and a small ε₂."]}, "run_times": {"this_property": ["r²SCAN single point with independent-particle optics (4 atoms, 16×16×16 k-mesh, 59 bands, k·p interpolation between the k-points, spin-polarised): 54 s on 4 vCPUs (Intel Xeon)."]}}